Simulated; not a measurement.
{"formula": "Rb3Tl3CrCl8", "space_group": "C2/m", "property": "magnetocrystalline anisotropy and orbital moments", "method": {"name": "r²SCAN with spin–orbit coupling, in the projected form, by second variation", "program": "dft", "known_error": "Our tests hardly cover such a crystal, and so don't give its error. r²SCAN has no unique form for spins that can tilt. On 60 random magnets with small cells, in the DFT code but with older PAW data and coarser k-meshes, the spin–orbit part in its multicollinear form, which we trust less, differed from the projected form's by a median of 21%, and had the other sign for 6. In the projected form, second variation came within 10% of self-consistent runs for 56 of the 58 of those that had both."}, "notes": ["These values belong to the calculated collinear order, which may well not be the real one, and another order would have others.", "With so heavy an element, second variation can be a third off a self-consistent result.", "None of the insulators with first-row d³ or high-spin d⁵ ions that we set against measurement had a measured anisotropy over 0.3 meV per magnetic atom. Where the calculated one was larger, PBE and r²SCAN have differed by as much as a factor of two or three.", "The remaining notes are on the crystal's structure and ground state.", "In our tests on five chlorides and bromides, the gap in r²SCAN with a U was up to 1.5 eV too narrow.", "r²SCAN+U+rVV10 can choose the wrong magnetic order, or give one to a crystal that really has none.", "With a U, an order of the d orbitals can distort a crystal far more than it really does."], "caution": "Some of these results are doubtful; see the notes after them.", "values": {"anisotropy_constant_MJ_per_m3": 0.13, "anisotropy_energy_meV_per_magnetic_atom": 0.42, "easy_axis": "[101]", "hard_axis": "b", "direction_is_clear_of_the_known_error": null, "spin_magnetisation_T": 0.09, "orbital_moments_μB": {"spins along [101]": {"Cr": -0.033}, "spins along c": {"Cr": -0.009}}}, "structure": {"cell": {"a": 15.518, "b": 8.913, "c": 9.031, "beta": 124.97}, "sites": [["Rb", "2a", 0, 0, 0], ["Rb", "4e", 0.25, 0.25, 0], ["Tl", "2d", 0, 0.5, 0.5], ["Tl", "4f", 0.25, 0.25, 0.5], ["Cr", "2c", 0, 0, 0.5], ["Cl", "4i", 0.2278, 0, 0.7231], ["Cl", "4i", 0.2519, 0, 0.254], ["Cl", "8j", 0.0008, 0.1939, 0.3095]], "relaxed_in": "r²SCAN+U+rVV10 (U = 1 eV on Cr)", "starting_structure": "a calculated one from the Alexandria database"}, "ground_state": {"method": "r²SCAN+U+rVV10", "program": "dft", "energy_above_hull_meV_per_atom": 65, "magnetic_order": "ferromagnetic", "kind_of_order_is_decided_in_this_method": false}, "notes_on_the_results": {"notes": ["These values may be far off, even in sign, since it is an insulator whose Cr has 4 of one spin's d orbitals, and none of the other's, over 80% full.", "Spin–orbit coupling is added to the collinear state by second variation. In r²SCAN the spin moments within atomic spheres are Cr 3.48 μB. This calculation leaves out the U, so its moments and gap differ from the ground state's. Without spin–orbit coupling, and on a rough k-mesh, the gap is about 1.2 eV.", "The easiest direction comes out as [101]. Spins along c cost 0.42 meV per magnetic atom more, and along b, the hardest, 0.44. The barrier between the first two is K = 0.132 MJ/m³.", "In meV per magnetic atom, the energy along c less that along [101] is made of +0.42 from spin–orbit coupling in second variation and +0.00 from the dipolar fields between the atoms (without a sample's shape). Half the change in each element's spin–orbit energy is Rb +0.00, Tl +0.03, Cr +0.44, Cl −0.04. That splits what two elements cause together equally between them, and would add up to the first part if second order were exact.", "Orbital moments are means over a site's atoms, projected on orthogonalised (Löwdin) atomic orbitals, in second variation, and positive where parallel to the atom's spin.", "The anisotropy field 2|K|/M would be 3.65 T and the hardness 4.48, but no field, magnetic hardness or energy product is given as a value where μ₀M is under 0.2 T.", "The dipolar part is summed over the spin density of the run without spin–orbit coupling. It leaves out each atom's field on itself, taking an atom to be all the points that lie nearest to it. With touching spheres as the atoms, it would be +0.01 meV per magnetic atom, in place of +0.00.", "In its projected form, r²SCAN sees the spin density only along the direction that is being tested, so a tilt of the spins away from that direction has no exchange field.", "The finest k-mesh has 216 points, with a smearing of 0.05 eV. The directions are compared by their free energies at that smearing. The PAW data and the cutoff, of 528 eV, are the defaults of the DFT code.", "The anisotropy is for 0 K, and includes the dipolar energy. We haven't tested the orbital moments against measurements. The anisotropy belongs to the distorted crystal, and can be quite different in space group R-3m, with which the relaxation began.", "The remaining notes are on the crystal's structure and ground state.", "The crystal's relaxation began in space group R-3m with 15 atoms in the primitive cell, and didn't keep that symmetry.", "The magnetic order is undecided, since the lowest states are too close to rank with confidence. The spins lie 8.9 Å or more apart and hardly couple, so they would be paramagnetic at all but the lowest temperatures.", "The gap depends on the order: in r²SCAN+U+rVV10 and on the same k-points, another state, with opposed spins and no net moment, has a gap that is 0.11 eV wider."]}, "run_times": {"this_property": ["r²SCAN single point (15 atoms, 3×3×3 k-mesh, spin-polarised): 33 s on 4 vCPUs (Intel Xeon).", "NumPy and SciPy, dipolar sum over the spin density: 27 s on 4 vCPUs (Intel Xeon).", "r²SCAN single point with force-theorem magnetic anisotropy, continued from the converged state (15 atoms, 3×3×3 k-mesh, 6×6×6 k-mesh for the non-self-consistent bands, spin-polarised): 3.8 min on 4 vCPUs (Intel Xeon).", "Together these used 19 vCPU-minutes."]}}